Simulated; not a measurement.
{"formula": "C5H4O4", "space_group": "Cmcm", "property": "band gap under pressure", "method": {"name": "r²SCAN+rVV10, from cells of slightly less and more volume with the shape and atoms relaxed, at 0 K", "program": "dft", "known_error": "In our tests of r²SCAN on nine mostly stiff crystals without moments, the gap's dE/d ln V was on average 1.0 eV from the measured one and its dE/dP 7 meV per GPa, though a soft crystal's error per GPa can be many times that."}, "notes": ["Its molecules, chains or layers are only weakly bound to one another, so the modulus, and any slope per GPa, is rough.", "The remaining notes are on the crystal's structure and ground state.", "In a crystal of molecules, the gap in r²SCAN+rVV10 was typically 35 to 45% narrower than by G₀W₀ in our tests."], "caution": "Some of these results are doubtful; see the notes after them.", "structure": {"cell": {"a": 9.673, "b": 8.931, "c": 5.89}, "sites": [["C", "4c", 0, 0.1846, 0.25], ["C", "8f", 0, 0.3357, 0.126], ["C", "8g", 0.1209, 0.0881, 0.25], ["H", "16h", 0.0955, 0.3582, 0.0364], ["O", "8g", 0.076, 0.9406, 0.25], ["O", "8g", 0.2428, 0.1114, 0.25]], "relaxed_in": "r²SCAN+rVV10", "starting_structure": "a measured one from the Crystallography Open Database"}, "values": {"gap_slope_with_pressure_meV_per_GPa": -63.4, "gap_slope_with_log_volume_eV": 0.85, "least_direct_gap_slope_with_log_volume_eV": 0.85, "hydrostatic_bulk_modulus_GPa": 13.4}, "ground_state": {"method": "r²SCAN+rVV10", "program": "dft", "energy_above_hull_meV_per_atom": 450, "band_gap_eV": 4.54, "magnetic_order": "none"}, "notes_on_the_results": {"notes": ["With 2% less and more volume (steps of 0.02 in ln V), and the shape and atoms relaxed, the pressure changes by +0.29 and −0.25 GPa, which is a bulk modulus of 13.4 GPa. Each 1% of volume changes a by 0.24%, b by 0.50% and c by 0.26%.", "The r²SCAN+rVV10 gap changes by −18 meV when squeezed and by +16 meV when stretched, so dE/d ln V is 0.85 eV and dE/dP is −63.4 meV per GPa.", "The gap stays direct, so the least direct gap has nearly the same slope.", "Its elastic constants didn't settle whether the structure is mechanically stable, and these results are for it with its symmetry kept.", "A slope of under 1 eV in the volume is within the method's error, so even its sign is unsure.", "The remaining notes are on the crystal's structure and ground state.", "Its volume ends 6% smaller than in the measured structure from which it began. The calculation leaves out thermal and zero-point expansion."]}, "run_times": {"this_property": ["r²SCAN+rVV10 relaxation in a fixed cell, 6 runs (26 atoms, 180 k-points): from 7 s (1 step) to 29 s (2 steps) on 16 vCPUs (Intel Xeon), summing to 1.7 min.", "r²SCAN+rVV10 single point with band energies, 3 runs (26 atoms, 36 k-points, bands at 58 k-points): 6 to 14 s each on 16 vCPUs (Intel Xeon), summing to 29 s.", "Together these used 35 vCPU-minutes."]}}